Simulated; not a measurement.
{"formula": "Ca4O3F2", "space_group": "C2/m", "property": "Seebeck coefficient against doping and temperature", "of": {"carriers": "electrons"}, "method": {"name": "Boltzmann equation at a constant relaxation time, on r²SCAN's bands with spin–orbit coupling", "program": "The DFT code and BoltzTraP2 26.3.1", "known_error": "In our only tests with gaps over 1 eV in r²SCAN, on three oxides and TiCoSb, whose gaps reach 2.2 eV, it fell short of all 14 measured coefficients, typically by a third."}, "notes": ["BoltzTraP2 interpolated the bands from 259 k-points that symmetry leaves distinct, and misses further points near the edges by about 1 meV.", "Each mass is that of one parabolic band with as many electrons and the same conductivity or Seebeck coefficient.", "The values without an axis are for grains of all orientations side by side. In so low a symmetry the axes are the conductivity's principal ones, which are found anew at each doping and temperature.", "While one sign of carrier conducts, the coefficient depends on how the relaxation time changes with energy, and not on its length. The second set of values has scattering in proportion to the density of states, which in doped crystals missed measurements by more, nearly always falling short, and sometimes had the wrong sign.", "Doping only moves the Fermi level in the static crystal's bands, which is crude at 10²¹ per cm³. Phonon drag and polarons are left out, and whether the crystal can be so doped or so heated isn't calculated.", "The remaining notes are on the crystal's structure and ground state.", "The gap in r²SCAN is typically 20 to 30% too narrow, by our tests."], "structure": {"cell": {"a": 11.384, "b": 3.371, "c": 8.601, "beta": 123.66}, "sites": [["Ca", "4i", 0.23, 0, 0.2945], ["Ca", "4i", 0.4077, 0, 0.108], ["O", "2a", 0, 0, 0], ["O", "4i", 0.1988, 0, 0.8134], ["F", "4i", 0.3668, 0, 0.6199]], "relaxed_in": "r²SCAN", "starting_structure": "a calculated one from the Alexandria database"}, "values": {"net_doping_per_cm3": [1e+18, 1e+19, 1e+20, 1e+21], "seebeck_coefficient_microvolt_per_K": {"300 K": [-422, -230, -81, -37], "600 K": [-526, -331, -163, -67], "900 K": [-602, -406, -226, -93]}, "seebeck_coefficient_with_scattering_by_density_of_states_microvolt_per_K": {"300 K": [-370, -183, -43, -25], "600 K": [-457, -262, -86, -32], "900 K": [-512, -315, -131, -40]}, "seebeck_coefficient_by_axis_microvolt_per_K": {"best conducting": {"300 K": [-422, -230, -80, -44], "600 K": [-520, -325, -152, -82], "900 K": [-588, -391, -210, -113]}, "second": {"300 K": [-422, -230, -83, -36], "600 K": [-534, -340, -177, -59], "900 K": [-623, -427, -249, -82]}, "third": {"300 K": [-420, -229, -80, -28], "600 K": [-525, -330, -163, -53], "900 K": [-599, -403, -220, -76]}}, "conductivity_over_relaxation_time_1e18_per_ohm_m_s": {"300 K": [0.049, 0.48, 4.6, 36], "600 K": [0.046, 0.46, 4.4, 34], "900 K": [0.042, 0.42, 4.1, 33]}, "conductivity_over_relaxation_time_by_axis_1e18_per_ohm_m_s": {"best conducting": {"300 K": [0.061, 0.61, 5.8, 42], "600 K": [0.057, 0.57, 5.3, 41], "900 K": [0.05, 0.5, 4.7, 40]}, "second": {"300 K": [0.043, 0.42, 4.0, 39], "600 K": [0.041, 0.41, 4.0, 36], "900 K": [0.041, 0.41, 4.0, 34]}, "third": {"300 K": [0.042, 0.42, 3.9, 26], "600 K": [0.04, 0.39, 3.7, 25], "900 K": [0.036, 0.36, 3.4, 24]}}, "fermi_level_above_the_conduction_band_bottom_eV": {"300 K": [-0.06, 0.01, 0.13, 0.39], "600 K": [-0.18, -0.06, 0.1, 0.38], "900 K": [-0.33, -0.15, 0.06, 0.36]}, "conductivity_mass_in_electron_masses": {"300 K": [0.58, 0.58, 0.62, 0.79], "600 K": [0.61, 0.62, 0.65, 0.82], "900 K": [0.66, 0.67, 0.69, 0.86]}, "seebeck_mass_in_electron_masses": {"300 K": [0.57, 0.57, 0.61, 1.2], "600 K": [0.64, 0.65, 0.74, 1.1], "900 K": [0.78, 0.78, 0.86, 1.1]}, "highest_power_factor_over_relaxation_time_1e10_W_per_m_K2_s": {"300 K": 6.2, "600 K": 18, "900 K": 31}, "doping_at_that_power_factor_per_cm3": {"300 K": 6e+20, "600 K": 6e+20, "900 K": 6e+20}, "seebeck_coefficient_at_that_power_factor_microvolt_per_K": {"300 K": -53, "600 K": -93, "900 K": -123}, "with_a_coefficient_of_at_least_100_microvolt_per_K": {"highest_power_factor_over_relaxation_time_1e10_W_per_m_K2_s": {"300 K": 3.2, "600 K": 18}, "doping_at_that_power_factor_per_cm3": {"300 K": 4e+19, "600 K": 5e+20}, "seebeck_coefficient_at_that_power_factor_microvolt_per_K": {"300 K": -130, "600 K": -100}}, "gap_of_these_bands_eV": 4.68}, "ground_state": {"method": "r²SCAN", "program": "dft", "energy_above_hull_meV_per_atom": 75, "magnetic_order": "none"}, "notes_on_the_results": {"notes": ["The bands have a gap of 4.68 eV, against a gap of 4.68 eV without spin–orbit coupling.", "Within 0.3 eV of their bottom, the conduction bands have minima at Γ (one valley) and at the zone-boundary point k = (1, 0, 0) (one valley, 0.22 eV higher). Here k is in the reciprocal axes of the conventional cell. Valleys with a barrier of under 15 meV between them count as one.", "The highest power factor is sought among the dopings of 10¹⁷ to 10²¹ per cm³ that give the coefficient the carriers' own sign, and leave the Fermi level within 0.5 eV of the gap. At 300 and 600 K its coefficient is under 100 μV/K in size, so the carriers' own conduction of heat would leave a poor thermoelectric."]}, "run_times": {"this_property": ["r²SCAN+SOC single point with band energies, 3 runs (9 atoms, 81 k-points): from 14 s (bands at 40 k-points) to 45 s (bands at 88 k-points) on 16 vCPUs (Intel Xeon), summing to 80 s.", "BoltzTraP2, band interpolation and Boltzmann transport (9 atoms, 10 bands, 259 irreducible k-points): 8 s on 4 vCPUs (AMD EPYC).", "BoltzTraP2, band interpolation and search for valleys (9 atoms, 10 bands, 259 irreducible k-points): 4 s on 4 vCPUs (AMD EPYC).", "Together these used 22 vCPU-minutes."]}}